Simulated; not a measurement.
{"material": "amorphous Ta₀.₆La₀.₄O₁.₈N₀.₂ on Si", "family": "amorphous insulators on silicon, germanium and other cubic channels", "design": {"channel": "Si", "host": "Ta", "guest": "La", "share": 0.4, "nitrogen": 0.1}, "what": "one periodic stack of amorphous Ta₀.₆La₀.₄O₁.₈N₀.₂ and Si(001), with two interfaces", "formula": "La14Ta21N9O76Si88", "method": "A stack is periodic, with two abrupt interfaces on Si(001), and has no native oxide, interlayer, hydrogen or fixed charge. The insulator has just enough extra anions to take the electrons of the faces' cut bonds. The insulator was melted and quenched between the faces by the learned potential PET-MAD, with every mass set to 25 u, under restraints that keep the channel whole, its back bonds free of anions, the anions apart and the film unpolarised. Then r²SCAN relaxed it for up to about eight steps at one k-point, with the channel's inner planes held, and lined up the two sides by the potentials at their atoms. The insulator's edges are medians over 6 cells of the glass alone, which PET-MAD quenched and r²SCAN relaxed. They are from PBE0 with 1/ε∞ of exact exchange, in one snapshot of PET-MAD's zero-point and 300 K vibrations. The channel's edges are HSE06's at r²SCAN's lattice, with the valence edge raised as spin–orbit coupling raises r²SCAN's. The code is our DFT code, but for the channel's lattice and spin–orbit shift and the glass's ε∞, which are VASP's.", "check_against_measurements": {"summary": "This method failed its check, against internal photoemission from one group on 12 channels and photoemission from seven groups on silicon. Between channels, a change in the insulator's conduction edge over the channel's valence edge was 0.68 eV off (root mean square), where 0.5 was allowed and predicting no change gives 0.70. A change of insulator was 0.69 eV off for electrons, against 0.64, and 0.87 for holes, against 0.92. Without silica, both were about twice as far off as predicting no change. Against internal photoemission, the conduction edges of insulators other than silica lay 0.5 eV too low on silicon, on average, and 0.5 eV too high on germanium. Barriers for holes were 0.7 eV too high on average, and Al₂O₃'s and HfO₂'s on silicon 0.9 to 2.3 eV too high. Nine of the alloy channels weren't compared, SiGe among them. The channel's gap, which the barrier for electrons subtracts, is unchecked, as are the density, the permittivity and the bonds.", "properties": {}}, "caveats": ["The potential feels no long-range field, and it sets where the ions near the interface end up, and so the interface's dipole. Melting eight pairs again in r²SCAN moved their mean barriers by up to 0.7 eV, and the standard errors leave that out.", "A stack has a gap if r²SCAN gives it over 0.3 eV at its one k-point. The others are averaged in, and the mean is unsound if they are the majority.", "By our own rule, a cell is partly crystallised if its cations' strongest Bragg peak is over half a perfect crystal's. Glassy ones have 0.15 to 0.4 of it, and some lie between.", "The hybrid's gaps of these glasses can miss those of real films by about 2 eV either way. Silica's is 9.9 eV against a measured 8.9 (Afanas'ev and Stesmans, 2000)."], "against_photoemission": "This very pair wasn't compared. In the check's Ta₂O₅ on Si, the barrier for holes is 0.53 eV above one group's measured value. Nitrogen moves the valence edge, and this design may miss by another amount.", "this_stack": {"electron_barrier_ev": 1.471, "hole_barrier_ev": 2.428, "r2scan_gap_at_one_k_point_ev": 1.27}, "mean_of_all_stacks": {"electron_barrier_ev": 1.221, "hole_barrier_ev": 2.673, "percent_with_a_gap": 100.0}, "partly_crystallised": false, "strongest_bragg_peak_of_the_cations": 0.333, "mean_atom_of_the_channel_faces": {"bonds_to_insulator_anions": 2.0, "bonds_to_insulator_cations": 0.0, "bonds_along_the_face": 0.0, "share_with_under_four_bonds": 0.0}, "largest_force_left_ev_angstrom": 0.331, "quench_ps": 13.8, "structure_from_learned_potential": {"lattice_angstrom": [[10.88, 0.0, 0.0], [0.0, 10.88, 0.0], [0.0, 0.0, 31.153]], "sites_fractional": [["Si", 0.9749, 0.9906, 0.4407], ["Si", 0.2749, 0.2691, 0.4282], ["Si", 0.985, 0.4803, 0.4403], ["Si", 0.2788, 0.7798, 0.4348], ["Si", 0.4867, 0.9881, 0.4364], ["Si", 0.7743, 0.2915, 0.4372], ["Si", 0.4689, 0.4832, 0.4364], ["Si", 0.7716, 0.7757, 0.4406], ["Si", 0.1219, 0.3785, 0.3922], ["Si", 0.3868, 0.1272, 0.3897], ["Si", 0.122, 0.8836, 0.3969], ["Si", 0.3735, 0.6294, 0.3913], ["Si", 0.629, 0.3906, 0.3943], ["Si", 0.8735, 0.1341, 0.3956], ["Si", 0.6311, 0.8782, 0.3948], ["Si", 0.8788, 0.6287, 0.3976], ["Si", 0.0005, 0.2495, 0.3495], ["Si", 0.2502, 0.002, 0.3501], ["Si", 0.0036, 0.7515, 0.3518], ["Si", 0.2475, 0.5033, 0.3487], ["Si", 0.5105, 0.2569, 0.349], ["Si", 0.7516, 0.0055, 0.3505], ["Si", 0.5056, 0.7525, 0.3498], ["Si", 0.7543, 0.5099, 0.3502], ["Si", 0.125, 0.125, 0.3056], ["Si", 0.375, 0.375, 0.3056], ["Si", 0.125, 0.625, 0.3056], ["Si", 0.375, 0.875, 0.3056], ["Si", 0.625, 0.125, 0.3056], ["Si", 0.875, 0.375, 0.3056], ["Si", 0.625, 0.625, 0.3056], ["Si", 0.875, 0.875, 0.3056], ["Si", 0.0, 0.0, 0.2619], ["Si", 0.25, 0.25, 0.2619], ["Si", 0.0, 0.5, 0.2619], ["Si", 0.25, 0.75, 0.2619], ["Si", 0.5, 0.0, 0.2619], ["Si", 0.75, 0.25, 0.2619], ["Si", 0.5, 0.5, 0.2619], ["Si", 0.75, 0.75, 0.2619], ["Si", 0.125, 0.375, 0.2183], ["Si", 0.375, 0.125, 0.2183], ["Si", 0.125, 0.875, 0.2183], ["Si", 0.375, 0.625, 0.2183], ["Si", 0.625, 0.375, 0.2183], ["Si", 0.875, 0.125, 0.2183], ["Si", 0.625, 0.875, 0.2183], ["Si", 0.875, 0.625, 0.2183], ["Si", 0.0, 0.25, 0.1746], ["Si", 0.25, 0.0, 0.1746], ["Si", 0.0, 0.75, 0.1746], ["Si", 0.25, 0.5, 0.1746], ["Si", 0.5, 0.25, 0.1746], ["Si", 0.75, 0.0, 0.1746], ["Si", 0.5, 0.75, 0.1746], ["Si", 0.75, 0.5, 0.1746], ["Si", 0.125, 0.125, 0.131], ["Si", 0.375, 0.375, 0.131], ["Si", 0.125, 0.625, 0.131], ["Si", 0.375, 0.875, 0.131], ["Si", 0.625, 0.125, 0.131], ["Si", 0.875, 0.375, 0.131], ["Si", 0.625, 0.625, 0.131], ["Si", 0.875, 0.875, 0.131], ["Si", 0.0014, 0.0014, 0.0861], ["Si", 0.2507, 0.2463, 0.0855], ["Si", 0.0054, 0.4977, 0.0869], ["Si", 0.2485, 0.748, 0.0884], ["Si", 0.5026, 0.0003, 0.0849], ["Si", 0.7521, 0.2476, 0.0857], ["Si", 0.5055, 0.4986, 0.0885], ["Si", 0.7455, 0.7512, 0.0872], ["Si", 0.1282, 0.3727, 0.0411], ["Si", 0.3753, 0.1222, 0.0395], ["Si", 0.1287, 0.8729, 0.0434], ["Si", 0.3761, 0.6208, 0.0479], ["Si", 0.6249, 0.3755, 0.0425], ["Si", 0.8802, 0.1266, 0.0405], ["Si", 0.6303, 0.8763, 0.0396], ["Si", 0.875, 0.6256, 0.0463], ["Si", 0.9873, 0.2699, 0.995], ["Si", 0.2683, 0.9723, 0.9971], ["Si", 0.9751, 0.7712, 0.0038], ["Si", 0.2792, 0.4787, 0.0014], ["Si", 0.4759, 0.2781, 0.9988], ["Si", 0.7752, 0.9853, 0.9957], ["Si", 0.4755, 0.763, 0.0034], ["Si", 0.7805, 0.4797, 0.0019], ["O", 0.0637, 0.5376, 0.4811], ["O", 0.5479, 0.1688, 0.5673], ["O", 0.6405, 0.3183, 0.6619], ["O", 0.0924, 0.2351, 0.6987], ["O", 0.034, 0.2294, 0.9482], ["O", 0.0816, 0.8363, 0.8242], ["La", 0.1862, 0.803, 0.6808], ["O", 0.0014, 0.7001, 0.9565], ["O", 0.4912, 0.9081, 0.7508], ["O", 0.886, 0.8821, 0.9857], ["La", 0.9208, 0.1893, 0.8776], ["N", 0.1567, 0.377, 0.7775], ["Ta", 0.2687, 0.4847, 0.7399], ["O", 0.8682, 0.1729, 0.6889], ["N", 0.3378, 0.403, 0.6926], ["Ta", 0.3345, 0.6587, 0.9266], ["La", 0.9543, 0.9513, 0.7725], ["O", 0.7739, 0.2744, 0.5543], ["La", 0.0623, 0.8879, 0.8973], ["Ta", 0.0589, 0.4925, 0.6429], ["Ta", 0.5269, 0.7975, 0.6212], ["O", 0.9453, 0.5152, 0.7909], ["O", 0.0921, 0.3358, 0.8619], ["O", 0.5322, 0.0376, 0.4835], ["O", 0.3459, 0.8038, 0.8181], ["O", 0.5741, 0.9536, 0.6096], ["O", 0.2105, 0.1886, 0.4653], ["O", 0.3601, 0.8281, 0.6307], ["O", 0.8234, 0.5386, 0.7197], ["Ta", 0.2538, 0.2604, 0.6685], ["O", 0.4027, 0.1875, 0.6504], ["O", 0.6418, 0.0519, 0.6962], ["O", 0.769, 0.5259, 0.5405], ["O", 0.8798, 0.3764, 0.9866], ["O", 0.0157, 0.9477, 0.6922], ["O", 0.1809, 0.0951, 0.6416], ["Ta", 0.8814, 0.6295, 0.9189], ["La", 0.5213, 0.2483, 0.7196], ["La", 0.2412, 0.1895, 0.9075], ["O", 0.382, 0.8841, 0.4464], ["O", 0.8399, 0.2773, 0.8135], ["O", 0.4395, 0.0882, 0.8982], ["La", 0.6994, 0.5128, 0.6609], ["O", 0.3707, 0.8628, 0.9868], ["Ta", 0.6421, 0.9048, 0.7261], ["O", 0.6795, 0.3686, 0.7562], ["O", 0.9756, 0.5527, 0.8774], ["O", 0.0215, 0.2724, 0.536], ["Ta", 0.1522, 0.1658, 0.5224], ["Ta", 0.3927, 0.6538, 0.5199], ["O", 0.8961, 0.4412, 0.6448], ["La", 0.359, 0.0579, 0.5928], ["O", 0.408, 0.4564, 0.7733], ["Ta", 0.1144, 0.5985, 0.5362], ["O", 0.6293, 0.643, 0.6073], ["O", 0.0174, 0.0473, 0.4863], ["La", 0.4676, 0.6155, 0.8191], ["La", 0.4622, 0.9932, 0.821], ["O", 0.0626, 0.7536, 0.5421], ["N", 0.5092, 0.7487, 0.551], ["Ta", 0.6893, 0.682, 0.5455], ["O", 0.4897, 0.5494, 0.4839], ["O", 0.005, 0.4949, 0.5678], ["La", 0.9229, 0.339, 0.7367], ["Ta", 0.6391, 0.132, 0.5198], ["Ta", 0.0771, 0.4771, 0.8281], ["O", 0.8832, 0.9787, 0.848], ["Ta", 0.6716, 0.3175, 0.8132], ["N", 0.8096, 0.7603, 0.894], ["O", 0.5544, 0.2416, 0.9551], ["O", 0.7977, 0.7859, 0.5678], ["O", 0.0401, 0.1409, 0.7792], ["N", 0.3803, 0.3838, 0.9761], ["O", 0.5595, 0.1936, 0.7992], ["O", 0.0383, 0.7295, 0.7445], ["N", 0.724, 0.0432, 0.9495], ["O", 0.2053, 0.0147, 0.9531], ["O", 0.6833, 0.2386, 0.474], ["La", 0.9516, 0.935, 0.5511], ["O", 0.225, 0.5707, 0.963], ["O", 0.8751, 0.8804, 0.4549], ["O", 0.7242, 0.9494, 0.7801], ["O", 0.4916, 0.6845, 0.9576], ["O", 0.1611, 0.0183, 0.5533], ["O", 0.1973, 0.5964, 0.818], ["O", 0.5927, 0.7853, 0.8325], ["O", 0.6178, 0.4615, 0.8436], ["O", 0.3054, 0.1769, 0.7308], ["O", 0.59, 0.785, 0.6783], ["O", 0.8391, 0.7452, 0.8063], ["O", 0.2027, 0.9059, 0.7504], ["O", 0.1685, 0.3626, 0.6267], ["Ta", 0.0104, 0.097, 0.6646], ["Ta", 0.2039, 0.7744, 0.7881], ["N", 0.8784, 0.3835, 0.4665], ["O", 0.2752, 0.6643, 0.7379], ["O", 0.7105, 0.7232, 0.4846], ["O", 0.9244, 0.07, 0.6129], ["O", 0.2629, 0.7173, 0.4831], ["Ta", 0.1992, 0.2035, 0.7777], ["La", 0.7108, 0.1445, 0.627], ["La", 0.564, 0.4417, 0.9186], ["O", 0.7554, 0.0278, 0.5381], ["O", 0.0927, 0.493, 0.7018], ["O", 0.2461, 0.7795, 0.9008], ["O", 0.2894, 0.1529, 0.8242], ["N", 0.3987, 0.5497, 0.8872], ["N", 0.2809, 0.5738, 0.5549], ["Ta", 0.7466, 0.8588, 0.844], ["O", 0.7523, 0.5418, 0.9521], ["O", 0.2873, 0.2218, 0.5498], ["O", 0.3725, 0.3714, 0.447], ["O", 0.6438, 0.9988, 0.865], ["Ta", 0.8835, 0.6653, 0.7545], ["Ta", 0.6101, 0.1133, 0.9116], ["Ta", 0.8812, 0.3857, 0.5327], ["O", 0.6821, 0.252, 0.8823], ["O", 0.7955, 0.7899, 0.7247], ["O", 0.0966, 0.6574, 0.6337], ["O", 0.0955, 0.0779, 0.8781]]}, "structure_after_r2scan": {"lattice_angstrom": [[10.88, 0.0, 0.0], [0.0, 10.88, 0.0], [0.0, 0.0, 31.153]], "sites_fractional": [["Si", 0.9699, 0.9833, 0.4384], ["Si", 0.27, 0.2663, 0.4284], ["Si", 0.9735, 0.4754, 0.446], ["Si", 0.2783, 0.7799, 0.4327], ["Si", 0.4814, 0.9922, 0.4378], ["Si", 0.7618, 0.2771, 0.4352], ["Si", 0.4655, 0.4786, 0.4357], ["Si", 0.7659, 0.7718, 0.4409], ["Si", 0.1165, 0.3807, 0.3954], ["Si", 0.3834, 0.1275, 0.3894], ["Si", 0.1191, 0.8794, 0.3956], ["Si", 0.3732, 0.6276, 0.3908], ["Si", 0.6243, 0.3871, 0.3934], ["Si", 0.8707, 0.1291, 0.3941], ["Si", 0.627, 0.8797, 0.3963], ["Si", 0.8759, 0.6252, 0.3993], ["Si", 1.0, 0.25, 0.35], ["Si", 0.2488, 0.0004, 0.3497], ["Si", 1.0, 0.7477, 0.3514], ["Si", 0.2446, 0.5009, 0.3494], ["Si", 0.507, 0.2551, 0.3483], ["Si", 0.7489, 0.0018, 0.3498], ["Si", 0.5051, 0.7523, 0.3498], ["Si", 0.7529, 0.5074, 0.3503], ["Si", 0.125, 0.125, 0.3056], ["Si", 0.375, 0.375, 0.3056], ["Si", 0.125, 0.625, 0.3056], ["Si", 0.375, 0.875, 0.3056], ["Si", 0.625, 0.125, 0.3056], ["Si", 0.875, 0.375, 0.3056], ["Si", 0.625, 0.625, 0.3056], ["Si", 0.875, 0.875, 0.3056], ["Si", 0.0, 0.0, 0.2619], ["Si", 0.25, 0.25, 0.2619], ["Si", 0.0, 0.5, 0.2619], ["Si", 0.25, 0.75, 0.2619], ["Si", 0.5, 0.0, 0.2619], ["Si", 0.75, 0.25, 0.2619], ["Si", 0.5, 0.5, 0.2619], ["Si", 0.75, 0.75, 0.2619], ["Si", 0.125, 0.375, 0.2183], ["Si", 0.375, 0.125, 0.2183], ["Si", 0.125, 0.875, 0.2183], ["Si", 0.375, 0.625, 0.2183], ["Si", 0.625, 0.375, 0.2183], ["Si", 0.875, 0.125, 0.2183], ["Si", 0.625, 0.875, 0.2183], ["Si", 0.875, 0.625, 0.2183], ["Si", 0.0, 0.25, 0.1746], ["Si", 0.25, 0.0, 0.1746], ["Si", 0.0, 0.75, 0.1746], ["Si", 0.25, 0.5, 0.1746], ["Si", 0.5, 0.25, 0.1746], ["Si", 0.75, 0.0, 0.1746], ["Si", 0.5, 0.75, 0.1746], ["Si", 0.75, 0.5, 0.1746], ["Si", 0.125, 0.125, 0.131], ["Si", 0.375, 0.375, 0.131], ["Si", 0.125, 0.625, 0.131], ["Si", 0.375, 0.875, 0.131], ["Si", 0.625, 0.125, 0.131], ["Si", 0.875, 0.375, 0.131], ["Si", 0.625, 0.625, 0.131], ["Si", 0.875, 0.875, 0.131], ["Si", 0.0012, 1.0, 0.086], ["Si", 0.2486, 0.2485, 0.0856], ["Si", 0.004, 0.4975, 0.0865], ["Si", 0.2492, 0.746, 0.0886], ["Si", 0.5026, 0.9998, 0.0853], ["Si", 0.7522, 0.2467, 0.0854], ["Si", 0.5049, 0.498, 0.0884], ["Si", 0.7455, 0.7509, 0.0873], ["Si", 0.1264, 0.3746, 0.0398], ["Si", 0.3718, 0.1206, 0.0411], ["Si", 0.1237, 0.8649, 0.0438], ["Si", 0.3748, 0.6186, 0.0475], ["Si", 0.6203, 0.3707, 0.0421], ["Si", 0.8801, 0.1249, 0.04], ["Si", 0.629, 0.8744, 0.0398], ["Si", 0.8698, 0.6217, 0.0456], ["Si", 0.9842, 0.2699, 0.9943], ["Si", 0.2647, 0.9676, 0.0004], ["Si", 0.9715, 0.7631, 0.002], ["Si", 0.277, 0.4813, 0.9997], ["Si", 0.469, 0.2736, 0.9986], ["Si", 0.7757, 0.9809, 0.9963], ["Si", 0.4742, 0.7611, 0.0036], ["Si", 0.7724, 0.4751, 0.0017], ["O", 0.0208, 0.514, 0.4951], ["O", 0.5373, 0.1528, 0.5724], ["O", 0.6365, 0.2773, 0.6649], ["O", 0.059, 0.1989, 0.697], ["O", 0.0281, 0.2315, 0.9466], ["O", 0.055, 0.8174, 0.821], ["La", 0.1592, 0.7357, 0.6802], ["O", 0.9967, 0.6906, 0.9545], ["O", 0.4985, 0.8221, 0.7617], ["O", 0.8846, 0.8766, 0.9845], ["La", 0.9046, 0.1619, 0.8781], ["N", 0.1256, 0.365, 0.7715], ["Ta", 0.2559, 0.4586, 0.7412], ["O", 0.8535, 0.0943, 0.7007], ["N", 0.3229, 0.3633, 0.6963], ["Ta", 0.3367, 0.6663, 0.9246], ["La", 0.9427, 0.9272, 0.7635], ["O", 0.7527, 0.2648, 0.548], ["La", 0.0444, 0.8656, 0.8946], ["Ta", 0.054, 0.4437, 0.6385], ["Ta", 0.5017, 0.7636, 0.6216], ["O", 0.9102, 0.4839, 0.7882], ["O", 0.0921, 0.2966, 0.8492], ["O", 0.5137, 0.0374, 0.4868], ["O", 0.322, 0.788, 0.818], ["O", 0.5311, 0.9278, 0.6119], ["O", 0.2096, 0.1833, 0.4658], ["O", 0.3364, 0.7648, 0.6347], ["O", 0.7883, 0.5199, 0.7135], ["Ta", 0.2343, 0.2147, 0.6788], ["O", 0.3823, 0.1396, 0.6609], ["O", 0.5991, 0.0209, 0.7041], ["O", 0.7561, 0.5139, 0.5421], ["O", 0.8775, 0.3776, 0.986], ["O", 0.0064, 0.896, 0.6829], ["O", 0.1619, 0.0673, 0.6422], ["Ta", 0.8773, 0.6054, 0.9191], ["La", 0.5008, 0.2296, 0.7246], ["La", 0.232, 0.1711, 0.9113], ["O", 0.3751, 0.8887, 0.4445], ["O", 0.8254, 0.2524, 0.8148], ["O", 0.4336, 0.06, 0.9026], ["La", 0.7056, 0.4641, 0.6472], ["O", 0.3694, 0.8622, 0.9882], ["Ta", 0.6262, 0.8661, 0.728], ["O", 0.6685, 0.3356, 0.7572], ["O", 0.9566, 0.5013, 0.8794], ["O", 0.0025, 0.2516, 0.5337], ["Ta", 0.1393, 0.1534, 0.521], ["Ta", 0.3767, 0.6369, 0.518], ["O", 0.9037, 0.3769, 0.6555], ["La", 0.337, 0.047, 0.5929], ["O", 0.3921, 0.4362, 0.7763], ["Ta", 0.0892, 0.5871, 0.5508], ["O", 0.6129, 0.6184, 0.6075], ["O", 0.0136, 0.0389, 0.484], ["La", 0.4749, 0.6163, 0.8139], ["La", 0.4447, 0.9726, 0.8301], ["O", 0.0511, 0.7452, 0.54], ["N", 0.4915, 0.7283, 0.5517], ["Ta", 0.6742, 0.6688, 0.5448], ["O", 0.4879, 0.5391, 0.4842], ["O", 0.9752, 0.4542, 0.5751], ["La", 0.8874, 0.2964, 0.7351], ["Ta", 0.6287, 0.1293, 0.5227], ["Ta", 0.0458, 0.4523, 0.8245], ["O", 0.8708, 0.9546, 0.8511], ["Ta", 0.6566, 0.2946, 0.8159], ["N", 0.8173, 0.7314, 0.8882], ["O", 0.5412, 0.2314, 0.9543], ["O", 0.78, 0.7715, 0.5697], ["O", 0.0255, 0.1146, 0.7848], ["N", 0.3749, 0.3804, 0.9758], ["O", 0.5391, 0.1738, 0.8025], ["O", 0.0085, 0.6919, 0.7472], ["N", 0.724, 0.0404, 0.9501], ["O", 0.1972, 0.012, 0.9576], ["O", 0.6726, 0.213, 0.47], ["La", 0.9329, 0.9218, 0.5458], ["O", 0.2288, 0.5743, 0.9606], ["O", 0.8712, 0.8749, 0.456], ["O", 0.7179, 0.9207, 0.7829], ["O", 0.4917, 0.6862, 0.9571], ["O", 0.1436, 0.0064, 0.553], ["O", 0.1566, 0.5787, 0.8193], ["O", 0.5693, 0.7845, 0.8495], ["O", 0.606, 0.4464, 0.8409], ["O", 0.2673, 0.1597, 0.7425], ["O", 0.5763, 0.7642, 0.6779], ["O", 0.7703, 0.6955, 0.803], ["O", 0.1726, 0.8691, 0.7459], ["O", 0.1671, 0.32, 0.6308], ["Ta", 0.9907, 0.0548, 0.6629], ["Ta", 0.1826, 0.7494, 0.7881], ["N", 0.8621, 0.3715, 0.4641], ["O", 0.2651, 0.6384, 0.7417], ["O", 0.7053, 0.7182, 0.4853], ["O", 0.8949, 0.0465, 0.6131], ["O", 0.2637, 0.7169, 0.4804], ["Ta", 0.171, 0.1966, 0.7929], ["La", 0.6764, 0.0897, 0.6329], ["La", 0.5513, 0.4361, 0.9165], ["O", 0.7338, 0.0118, 0.5391], ["O", 0.1097, 0.5076, 0.6913], ["O", 0.2443, 0.7879, 0.9005], ["O", 0.282, 0.1338, 0.8332], ["N", 0.3984, 0.5586, 0.8839], ["N", 0.2596, 0.5533, 0.5504], ["Ta", 0.7329, 0.8425, 0.8419], ["O", 0.738, 0.533, 0.9517], ["O", 0.2714, 0.2092, 0.5512], ["O", 0.368, 0.3684, 0.4471], ["O", 0.643, 0.9964, 0.8646], ["Ta", 0.8492, 0.633, 0.7534], ["Ta", 0.6027, 0.1007, 0.913], ["Ta", 0.8702, 0.3731, 0.5292], ["O", 0.6682, 0.2433, 0.8828], ["O", 0.7866, 0.7766, 0.723], ["O", 0.0857, 0.6104, 0.6157], ["O", 0.0807, 0.0603, 0.8821]]}, "definitions": "The barrier for holes is the channel's valence edge less the insulator's, and that for electrons is the insulator's conduction edge less the channel's. By our own rule, the glass's valence edge passes over one filled level for every 20 anions, which in oxides usually puts it 0.2 to 0.7 eV under the highest, and with nitrogen can put it further. Its conduction edge passes over up to as many empty levels that are spread over fewer than ten atoms.", "run_times": ["r²SCAN and HSE06 on the channel's crystal in our DFT code (8 atoms): 26 s on 16 vCPUs (Intel Xeon).", "melt, quench and vibrations of the glass with PET-MAD, 6 runs (96 atoms): 1,421 to 2,317 s each on 4 vCPUs (AMD EPYC).", "r²SCAN relaxation of the glass in our DFT code, 6 runs (96 atoms): 282 to 469 s each on 16 vCPUs (AMD EPYC, Intel Xeon).", "levels of the glass in our DFT code, once with HSE06 and twice with dielectric-dependent PBE0, 6 runs (96 atoms): 213 to 388 s each on 16 vCPUs (AMD EPYC).", "melt and quench of the insulator on the channel with PET-MAD, 10 runs (208 atoms): 756 to 1,163 s each on 16 vCPUs (AMD EPYC).", "r²SCAN relaxation of the stack in our DFT code, 10 runs (208 atoms): 144 to 258 s each on 16 vCPUs (AMD EPYC, Intel Xeon)."]}